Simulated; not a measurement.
{"formula": "NdCo5P3", "space_group": "Pnma", "property": "magnetic ground state among collinear orders", "method": {"name": "r²SCAN", "program": "our DFT code", "known_error": "On metals of V to Ni other than oxides and halides in our tests, it told rightly whether a magnet has a net moment or is an antiferromagnet in 82 of 96, made strong magnets' net moments 14% too large on average, and gave moments to 13 of 22 that have no magnetic order. Its competing phases and elements may have used any of our builds. Put on one zero, their energies agreed within 0.13 meV per atom in nine of ten, but about one magnetic run in fifty ended in another state."}, "notes": ["The moments are spins alone, and a site's is that within a sphere whose radius is about 0.4 of its atom's shortest bond.", "A label such as Co1 counts that element's sites, in the structure's order.", "Nd is calculated as trivalent, with its 4f electrons held in the core, so their moment and levels are left out. Its PAW file is pslibrary's, regenerated with an added f projector that was set by agreement with VASP.", "Plain r²SCAN's moments in the antiferromagnetic metals that we tested were about right where the measured ones are large, but 1 to 2 μB too high where those are about 2 μB or less. Plain r²SCAN also gives moments, small or large, to many metals that have no magnetic order."], "caution": "Some of these results are doubtful; see the notes after them.", "values": {"magnetic_order_without_4f_moments": "antiferromagnetic", "kind_of_order_is_decided_in_this_method": true, "net_moment_without_4f_moments_μB_per_formula_unit": 0.0, "site_moments_without_4f_moments_μB": {"Co1": [0.68, -0.68, 0.64, -0.64], "Co2": [0.24, -0.24, 0.18, -0.18], "Co3": [0.29, -0.29, 0.24, -0.24], "Co4": [1.45, -1.45], "Co5": [0.7, -0.7]}, "list_of_orders": [{"order": "the ground state's order (spins opposed in none of the Co1–Co5 pairs at 2.52 Å, all of the Co1–Co2 pairs at 2.62 Å, half of the Co2–Co4 pairs at 2.63 Å, none of the Co5–Co5 pairs at 2.73 Å, all of the Co2–Co5 pairs at 4.09 Å and half at 4.11 Å)", "energy_meV_per_magnetic_atom": -20}, {"order": "spins opposed in none of the Co1–Co5 pairs at 2.52 Å, none of the Co1–Co2 pairs at 2.62 Å, none of the Co2–Co4 pairs at 2.63 Å, all of the Co5–Co5 pairs at 2.73 Å, all of the Co2–Co5 pairs at 4.09 Å and none at 4.11 Å", "energy_meV_per_magnetic_atom": -11.0}, {"order": "spins opposed in none of the Co1–Co5 pairs at 2.52 Å, 1/3 of the Co1–Co2 pairs at 2.62 Å, 1/3 of the Co2–Co4 pairs at 2.63 Å, half of the Co5–Co5 pairs at 2.73 Å, all of the Co2–Co5 pairs at 4.09 Å and 1/3 at 4.11 Å (0.2 to 1.5 μB on only 94% of the Co)", "energy_meV_per_magnetic_atom": -7.7}, {"order": "parallel spins (0.5 to 1.4 μB on only 3/4 of the Co)", "energy_meV_per_magnetic_atom": 0}, {"order": "spins opposed in all of the Co1–Co5 pairs at 2.52 Å, half of the Co1–Co2 pairs at 2.62 Å, none of the Co2–Co4 pairs at 2.63 Å, half of the Co5–Co5 pairs at 2.73 Å, none of the Co2–Co5 pairs at 4.09 Å and half at 4.11 Å", "energy_meV_per_magnetic_atom": 38}]}, "structure": {"cell": {"a": 11.749, "b": 3.699, "c": 10.33}, "sites": [["Nd", "4c", 0.2009, 0.25, 0.0829], ["Co", "4c", 0.1754, 0.25, 0.7805], ["Co", "4c", 0.1963, 0.25, 0.3833], ["Co", "4c", 0.4334, 0.25, 0.9685], ["Co", "4c", 0.4899, 0.25, 0.2087], ["Co", "4c", 0.4898, 0.25, 0.5959], ["P", "4c", 0.1105, 0.25, 0.5823], ["P", "4c", 0.3678, 0.25, 0.7765], ["P", "4c", 0.3944, 0.25, 0.3942]], "relaxed_in": "r²SCAN", "starting_structure": "a calculated one from the Materials Project"}, "ground_state": {"method": "r²SCAN", "program": "our DFT code", "energy_above_hull_meV_per_atom": 0}, "notes_on_the_results": {"notes": ["By their coarse meshes of k-points, the list's energies can be several meV off.", "Spins are parallel out to 4.00 Å, and opposed in half of the Co1–Co5 pairs at 4.16 Å and in none at 4.22 Å. That leaves out the Co atoms with smaller moments.", "This is the lowest state found from 63 collinear starts. The list's distances and energies, per magnetic atom, are from rougher runs with fewer k-points, on the structure relaxed from parallel spins. With the two compared states relaxed and with the full k-points, this state lies 23 meV per magnetic atom below parallel spins. The list leaves out further states, from −4.9 up. The atoms that count as magnetic here are 3/5 of the Co."]}}